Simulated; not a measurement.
{"title": "Diffusion of La through Ni₂Al₃, by Al vacancies", "series": ["Guests in Ni₂Al₃, on the Al site", "La in intermetallic compounds, on a host atom's site"], "method": "Plane-wave PAW DFT in our DFT code, in a neutral periodic cell of the ideal crystal, of fixed size, at 0 K, with no zero-point energy or spin–orbit coupling. The learned potential PET-MAD-S 1.6 proposed starting structures, and gives none of the values. r²SCAN relaxed them with quicker settings: a 2×2×2 k-mesh, a smearing of 0.2 eV, coarser grids, larger cores for a host's late metals, and plane waves that fade out around 390 eV. r²SCAN's energies are single points at those structures, on a 6×6×6 mesh (interpolated from a coarser one) with that cutoff at 510 eV and a search for lower electronic and magnetic states, and are extrapolated from a smearing of 0.1 eV to none. PBEsol, RPBE and optB86b-vdW gave single points on the coarse mesh, with spin only where r²SCAN has moments and with those structures stretched to each one's own lattice, and take r²SCAN's correction for the mesh.", "search": "The potential found 37 forms and tried 118 paths between them. r²SCAN then made 32 relaxations, screened the saddles that could matter by single points, and made 19 climbing-image elastic bands, from bent starts. No saddle's vibrations were calculated. The search allows one vacancy, within 5.2 Å of the guest, and at most one host atom on a wrong site, so it leaves out clusters of vacancies. This is diffusion through the perfect lattice, while in a real film grain boundaries are often much faster.", "definitions": "The migration barrier is the highest saddle of the lowest path found on which the guest can travel without end, over the defect's lowest form. The pair has to travel as a whole, so the vacancy must also get round the guest, or leave it and come back. A binding energy is positive where the two attract. The activation energies are the highest saddle over the lone guest on its site, with and without the cost of making the vacancy, and hold at low temperature while few guests are paired. But where a vacancy costs less than the binding energy, most guests on these sites are paired in equilibrium, so the one with equilibrium vacancies counts from the pair, and equals the migration barrier. Clusters aren't allowed for. A guest that prefers another sort of site has to pay that difference too. A removed host atom goes to a reservoir at either of two limits. Each is where the host meets that pure element (face-centred cubic Ni; face-centred cubic Al) or, if that comes first, where the other element's vacancies cost nothing. Each method has its own limits, which are named as in r²SCAN. These are outer bounds, which ignore antisites, the host's other compounds and any that the guest would form. A relaxation volume is by how much the defect would swell the crystal at a fixed shape (which the bulk modulus also assumes), and directions are on the conventional cell's three axes.", "known_errors": "Against measurements, the main method's activation energies with equilibrium vacancies, taken at a pure element's chemical potential or midway between the two and not at these records' narrower limits, were 51% off on average (2.25 eV, and at worst 101% too high, for Mo in MoSi₂) for 10 cases in TiC, ZrC, NbC, NiAl, MoSi₂, TiSi₂, CoSi₂ and TiN, and 9 were too high. That misses our mark for the values. The other functionals erred alike. The cell's size and the search's limits explain a part. The rest, which wasn't tested, is probably that real samples are off stoichiometry, and diffuse by clusters of defects or along boundaries. So diffusion in a real film may be many decades faster. The barrier wasn't checked apart from the other terms. In tests, a final mesh 1.6 times as dense moved 9 barriers by 0.01 eV on average (0.4% of their size, and 0.03 eV at most), and 21 vacancies' formation energies by 0.03 eV on average (1.4% of their size, and 0.13 eV at most). Cells of twice the size moved 14 barriers by 0.09 eV on average (3.0% of their size, and 0.39 eV at most), and 12 vacancies' formation energies by 0.07 eV on average (2.3% of their size, and 0.29 eV at most). VASP in our DFT code's place moved 7 barriers by 0.01 eV on average (0.3% of their size, and 0.02 eV at most), and 4 vacancies' formation energies by 0.01 eV on average (0.3% of their size, and 0.02 eV at most). The search can miss a lower path or form. Of 53 routes that a test searched again, twice as hard and with other potentials, 4 ended with a saddle or a resting form over 0.1 eV lower, and 2 with one that much higher, by up to 23% of the barrier. Binding energies are less sure in proportion. The denser mesh moved 7 of them by 0.03 eV on average (9% of their size, and 0.06 eV at most), and the larger cells moved 10 by 0.04 eV (10%, and 0.14 eV at most).", "doubts": ["Some of these results are doubtful; see the notes after them."], "host": {"name": "Ni₂Al₃", "structure": "Ni₂Al₃ type", "space_group": "P-3m1 (164)", "r²SCAN lattice constants, Å": [4.005, 4.005, 4.869], "r²SCAN bulk modulus, GPa": 145, "supercell": "90 sites, at least 11.96 Å from their images", "formation energy, eV per atom": {"r²SCAN": -0.64, "PBEsol": -0.62, "RPBE": -0.6, "optB86b-vdW": -0.62}, "r²SCAN mean Bader charges, e": {"Ni": -2.75, "Al": 1.83}, "r²SCAN chemical potentials, in eV from the pure elements'": {"Ni-rich": {"Ni": 0.0, "Al": -1.06}, "Al-rich": {"Ni": -1.6, "Al": 0.0}}}, "values": {"migration barrier, eV": {"r²SCAN": 2.97, "PBEsol": 2.74, "RPBE": 2.57, "optB86b-vdW": 2.7}, "vacancy's formation energy, eV": {"against pure Al": {"r²SCAN": 3.22, "PBEsol": 3.15, "RPBE": 2.77, "optB86b-vdW": 2.96}, "Ni-rich": {"r²SCAN": 2.15, "PBEsol": 2.12, "RPBE": 1.78, "optB86b-vdW": 1.93}, "Al-rich": {"r²SCAN": 3.22, "PBEsol": 3.15, "RPBE": 2.77, "optB86b-vdW": 2.96}}, "activation energy with equilibrium vacancies, eV": {"Ni-rich": {"r²SCAN": 2.97, "PBEsol": 2.74, "RPBE": 2.57, "optB86b-vdW": 2.7}, "Al-rich": {"r²SCAN": 2.99, "PBEsol": 2.88, "RPBE": 2.57, "optB86b-vdW": 2.7}}, "binding energy of the lowest pair, eV": {"r²SCAN": 3.19, "PBEsol": 3.02, "RPBE": 2.84, "optB86b-vdW": 2.95}, "activation energy at a fixed concentration of vacancies, eV": {"r²SCAN": -0.22, "PBEsol": -0.28, "RPBE": -0.27, "optB86b-vdW": -0.26}, "the path's highest hop that moves the guest": {"in which": "an atom of Al moves 2.54 Å", "its top over the lowest pair, eV": {"r²SCAN": 2.97, "PBEsol": 2.74, "RPBE": 2.57, "optB86b-vdW": 2.7}}, "directions": "That barrier is for travel within the (0 0 1) plane or any equivalent. A vacancy that goes further than 5.2 Å from the guest wasn't tried, and might open more directions at that barrier.", "migration barrier in all three dimensions (an upper bound), eV": {"r²SCAN": 3.78, "PBEsol": 3.46, "RPBE": 3.32, "optB86b-vdW": 3.37}, "agreement": "r²SCAN, PBEsol, RPBE and optB86b-vdW put the migration barrier from 2.57 to 2.97 eV, a spread of 13% of r²SCAN's value."}, "rates": {"about": "Each is log₁₀ of a rate in s⁻¹, as ν exp(−E/kT) with that functional's energy. ν is 5.5 THz, the frequency in a sine-shaped well of the limiting hop's r²SCAN height, length and mass. That leaves out the entropy and the number of equivalent hops, which can add two or more decades, and an error of 0.1 eV is 0.75 decades at 400 °C.", "one pair's passages over the highest saddle": {"100 °C": {"r²SCAN": -27.4, "PBEsol": -24.3, "RPBE": -22.0, "optB86b-vdW": -23.7}, "400 °C": {"r²SCAN": -9.5, "PBEsol": -7.8, "RPBE": -6.5, "optB86b-vdW": -7.4}, "800 °C": {"r²SCAN": -1.2, "PBEsol": -0.1, "RPBE": 0.7, "optB86b-vdW": 0.1}}}, "the lowest form, in r²SCAN": {"form": "The guest lies off the sites, 1.39 Å from the nearest. Empty or shared sites: Al (1.4 Å from the guest), Al (1.5 Å from the guest), Ni (1.7 Å from the guest). An atom of Ni (3.3 Å from the guest) lies off the sites, 2.47 Å from an atom of Al.", "guest's nearest atoms' distances, Å": {"Ni": [2.66, 3.18, 3.27], "Al": [3.15, 3.15, 3.16, 3.16, 3.38, 3.38, 3.43, 3.43]}, "guest's Bader charge, e": 1.43, "guest's Bader volume, Å³": 22.3, "guest's moment, μB": 0.0, "relaxation volume, Å³": 3.2, "atoms around the guest (x y z from it, Å)": "Ni 1.29 -0.75 2.21; Al -3.03 -0.80 -0.39; Al -0.82 3.02 -0.39; Al -0.78 -1.92 -2.38; Al 1.27 1.64 -2.38; Ni 1.24 -0.72 -2.84; Ni -2.81 1.62 0.38; Al 3.19 0.39 1.04; Al 1.26 -2.96 1.04; Al 1.22 1.60 2.78; Al -0.78 -1.85 2.78; Ni -0.82 2.73 1.99; Ni -2.77 -0.66 1.99"}, "the highest saddle, in r²SCAN": {"on a hop in which": "an atom of Al moves 2.54 Å", "guest's nearest atoms' distances, Å": {"Ni": [2.83, 2.98, 3.14, 3.36, 3.46, 3.48, 3.67], "Al": [2.93, 2.95, 3.13, 3.3, 3.33, 3.35, 3.48, 3.59, 3.65]}, "guest's Bader charge, e": 1.37, "guest's Bader volume, Å³": 22.2, "guest's moment, μB": 0.0, "relaxation volume, Å³": 7.9, "atoms around the guest (x y z from it, Å)": "Ni 1.81 0.71 -2.05; Al 2.68 1.18 0.22; Al -2.82 0.81 0.34; Ni -2.42 -1.70 -0.35; Al -0.35 -3.09 0.36; Ni -2.35 0.60 -2.00; Al 1.65 -1.64 2.34; Al -0.31 0.92 3.18; Al -0.30 1.78 -2.82; Ni 1.88 0.68 2.70; Ni -0.35 -2.80 -2.00; Ni -0.30 -0.51 -3.42; Al -2.20 -1.58 2.18"}, "path": {"about": "Energies here are r²SCAN's with the quicker settings, over form A, which is the lowest with the final ones. These hops can be repeated without end, and each round advances the guest by 3.47 Å along [2 1 0] on average.", "forms": {"A": {"energy, eV": 0.0, "form": "The guest lies off the sites, 1.39 Å from the nearest. Empty or shared sites: Al (1.4 Å from the guest), Al (1.5 Å from the guest), Ni (1.7 Å from the guest). An atom of Ni (3.3 Å from the guest) lies off the sites, 2.47 Å from an atom of Al."}, "B": {"energy, eV": 1.36, "form": "The guest lies off the sites, 1.34 Å from the nearest. Empty or shared sites: Al (1.3 Å from the guest), Al (1.7 Å from the guest), Ni (1.7 Å from the guest). An atom of Ni (4.0 Å from the guest) lies off the sites, 2.44 Å from an atom of Al."}, "C": {"energy, eV": 1.83, "form": "The guest lies off the sites, 1.42 Å from the nearest. Empty sites: Al (1.4 Å from the guest), Al (1.6 Å from the guest)."}, "D": {"energy, eV": 2.34, "form": "The guest lies off the sites, 1.52 Å from the nearest. Empty or shared sites: Al (1.5 Å from the guest), Al (1.6 Å from the guest), Ni (1.7 Å from the guest). An atom of Ni (2.6 Å from the guest) stands on a site of Al. An atom of Al (3.2 Å from the guest) lies off the sites, 2.41 Å from an atom of Ni."}, "E": {"energy, eV": 2.62, "form": "The guest lies off the sites, 1.41 Å from the nearest. Empty or shared sites: Al (1.4 Å from the guest), Ni (1.5 Å from the guest), Al (2.1 Å from the guest), Al (2.1 Å from the guest). An atom of Ni (2.6 Å from the guest) stands on a site of Al. An atom of Al (2.9 Å from the guest) lies off the sites, 2.28 Å from an atom of Ni. An atom of Al (2.9 Å from the guest) lies off the sites, 2.28 Å from an atom of Ni."}, "F": {"energy, eV": 2.43, "form": "The guest lies off the sites, 1.42 Å from the nearest. Empty or shared sites: Al (1.4 Å from the guest), Ni (1.6 Å from the guest), Al (1.8 Å from the guest). An atom of Ni (2.4 Å from the guest) stands on a site of Al. An atom of Al (3.2 Å from the guest) lies off the sites, 2.51 Å from an atom of Ni."}, "G": {"energy, eV": 1.9, "form": "The guest lies off the sites, 1.49 Å from the nearest. Empty or shared sites: Al (1.5 Å from the guest), Ni (1.5 Å from the guest), Al (1.8 Å from the guest), Al (2.2 Å from the guest). An atom of Al (3.2 Å from the guest) lies off the sites, 2.43 Å from an atom of Ni. An atom of Ni (3.4 Å from the guest) lies off the sites, 2.47 Å from an atom of Al."}, "H": {"energy, eV": 2.45, "form": "The guest lies off the sites, 1.01 Å from the nearest. Empty or shared sites: Al (1.0 Å from the guest), Ni (1.6 Å from the guest), Al (2.0 Å from the guest), Al (4.0 Å from the guest). An atom of Al (2.9 Å from the guest) lies off the sites, 2.32 Å from an atom of Ni. An atom of Ni (2.9 Å from the guest) lies off the sites, 2.42 Å from an atom of Al."}}, "hops": [{"from": "B", "to": "C", "in which": "an atom of Ni moves 2.65 Å", "top, eV": 2.66}, {"from": "C", "to": "B", "in which": "an atom of Ni moves 2.65 Å", "top, eV": 2.66}, {"from": "B", "to": "D", "in which": "an atom of Al moves 2.28 Å and an atom of Ni moves 2.2 Å", "top, eV": 2.8}, {"from": "D", "to": "E", "in which": "an atom of Al moves 2.62 Å", "top, eV": 2.77}, {"from": "E", "to": "F", "in which": "an atom of Al moves 1.1 Å", "top, eV": 2.62}, {"from": "F", "to": "G", "in which": "an atom of Ni moves 2.23 Å", "top, eV": 2.63}, {"from": "G", "to": "H", "in which": "an atom of Al moves 2.54 Å", "top, eV": 2.98}, {"from": "H", "to": "G", "in which": "an atom of Al moves 2.54 Å", "top, eV": 2.98}, {"from": "G", "to": "F", "in which": "an atom of Ni moves 2.23 Å", "top, eV": 2.63}, {"from": "F", "to": "E", "in which": "an atom of Al moves 1.1 Å", "top, eV": 2.62}, {"from": "E", "to": "D", "in which": "an atom of Al moves 2.62 Å", "top, eV": 2.77}, {"from": "D", "to": "B", "in which": "an atom of Al moves 2.28 Å and an atom of Ni moves 2.2 Å", "top, eV": 2.8}]}, "notes_on_the_results": {"doubts": ["The host's atoms are arranged otherwise in the lowest pair than round the lone vacancy. The other methods take r²SCAN's choice for each, which may itself make their binding energies differ."]}, "run_times": ["r²SCAN relaxation of the perfect supercell, in our DFT code (90 atoms): 26 s on 16 vCPUs (AMD EPYC).", "r²SCAN single points at the full cutoff, on the fine mesh with a search for lower electronic states, and on the coarse mesh, in our DFT code, 10 runs (89 to 90 atoms): 25 to 37 s each on one H100.", "single points in PBEsol, RPBE, optB86b-vdW, in our DFT code, 4 runs (89 to 90 atoms): 9 to 42 s each on one H100.", "relaxations of a reference crystal or molecule in each functional, in our DFT code, 8 runs (1 to 5 atoms): 6 to 34 s each on 8 vCPUs (AMD EPYC, Intel Xeon).", "a search for forms and paths with the learned potential PET-MAD-S 1.6, which only proposes structures (89 atoms): 2,155 s on 8 vCPUs (AMD EPYC).", "a stretch of the search for the lowest path, which is many r²SCAN relaxations and elastic bands, in our DFT code (89 atoms): 281 s on one H100.", "a search for single sites' forms with the learned potential PET-MAD-S 1.6, which only proposes structures, 2 runs (89 to 90 atoms): 117 to 449 s each on 4 vCPUs (AMD EPYC).", "r²SCAN relaxations of one site, in our DFT code, 2 runs (89 to 90 atoms): 61 to 208 s each on 8 vCPUs (AMD EPYC, AMD EPYC 9755)."]}